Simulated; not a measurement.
{"fragment": "Al(C2H5)Br", "formula": "AlC2H5Br", "face": "Al₃Sc(111)", "about": "Part of a network of reactions for the thermal atomic layer deposition of Al3Sc on itself. The slab was cut from the crystal at rev-vdW-DF2's lattice (a = 4.094 Å), and is 7.3 Å thick, with its lowest 50% of atoms held and Al and Sc outermost. In rev-vdW-DF2 it had the lowest surface energy of 9 endings of 5 low-index faces that aren't polar, each in its smallest cell, at chemical potentials midway between those of the film's equilibria with its two neighbouring solids. In rev-vdW-DF2's tests of this slab with Cl, CO and an adatom, a finer k-mesh than the energies' moved an energy of adsorption by up to 0.03 eV (2.3%), a wider cell (where the site was the same) by 0.04 eV (2.8%), and more held layers by 0.11 eV (7.6%), where the percentages are of those energies' mean size.", "method": "Plane-wave PAW DFT. rev-vdW-DF2 made the structures and vibrations, from starts that learned potentials proposed, and r²SCAN+rVV10, optB88-vdW and RPBE are single points on those structures. optB88-vdW is close kin to rev-vdW-DF2, so their agreement shows little, and RPBE has no dispersion, so it binds large fragments too weakly. A star marks what is adsorbed. Each fragment is alone in its cell on a clean face, where a film that grows is crowded and rough. Energies are electronic, with no zero-point energy unless they say so. The slab is Al48Sc16, with its lowest 32 atoms held, in a cell of 1.16 nm² by 25 Å, with a dipole correction. Its k-mesh is 2×2 shifted for structures and 3×3 shifted for energies, which are extrapolated from a Gaussian smearing of 0.2 eV. Each energy had a search for lower electronic states. rev-vdW-DF2's also tested for a magnet, and the other methods have spin only where it found one. Free molecules and solids were relaxed in rev-vdW-DF2 too, in cells and meshes of their own, and each method has one cutoff for them and the slab. Atoms count as bonded within 1.22 times the sum of their covalent radii plus 0.1 Å, and hollows of different stacking aren't told apart. Wavenumbers are with the slab held still, so by the reduced mass the stretch of a bond to one of its atoms is too low, by up to about half where that atom is much the lighter.", "search": "The learned potential PET-MAD relaxed 112 starts, which were made by docking it at random sites. It then tried 64 changes to the lowest. Another learned potential relaxed 144 more starts. DFT relaxed 5 of the proposed structures.", "known_errors": ["Against 9 binding energies of H, O and small molecules on Ru, Rh and Ir, derived from measurements, the mean absolute error was 0.33 eV (29% of the mean size) in rev-vdW-DF2, 0.49 (43%) in r²SCAN+rVV10, 0.33 (29%) in optB88-vdW and 0.29 (25%) in RPBE. In rev-vdW-DF2, all of them were too strong. RPBE's error is mostly that of NH₃ and two alkanes, which it binds too weakly or not at all. In rev-vdW-DF2, 7 differences between them of over 0.2 eV (0.61 on average) were 25% off, and 100% had the right sign. So rev-vdW-DF2 missed our pass mark (0.2 eV and 25%, with differences under 50% off and 85% right in sign). Trends between faces are barely tested. No measured case had a halogen, a precursor or a large ligand, or was on Mo or a compound.", "In all 26 whole reactions that were checked against tabulated enthalpies (of metal halides, carbonyls and RuO₄), all four methods put the way from the gaseous precursor to the film too far uphill, by a mean 1.6 to 1.9 eV a molecule (47% to 57% of the mean size). Their spread doesn't show this error, and how it's shared among the steps is unknown.", "A random 75 early fragments were searched again, about three times as hard and from another seed. In rev-vdW-DF2 that found a state over 0.1 eV lower (3% of a mean formation energy) in 6 of them, by at most 0.8 eV. The larger ones among them had had about 50 to 65 starts on PET-MAD, where later ones have 112."], "first_starts_that_became_something_else_on_PET-MAD": {"Al(C2H5)* + Br*": 6, "AlBr* + C2H5*": 3}, "formation_energy_eV": {"reaction": "Al(solid) + HBr(g) + 2 CH4(g) → Al(C2H5)Br* + 2 H2(g)", "rev-vdW-DF2": -1.03, "r²SCAN+rVV10": -0.98, "optB88-vdW": -1.24, "RPBE": -0.2, "range": "1.04 eV, 121% of their mean size (0.26 eV without RPBE)", "signs": "agree"}, "in_rev-vdW-DF2": {"bonded": "Al to 2 Al and 1 Sc; Br to 1 Sc", "bonds_to_the_slab_Å": {"Al1–Al(s)": [2.65, 2.66], "Al1–Sc(s)": [3.01], "Br2–Sc(s)": [2.77]}, "own_bonds_Å": {"Al1–Br2": 2.46, "Al1–C3": 1.98, "C3–H4": 1.1, "C3–H5": 1.1, "C3–C6": 1.54, "C6–H7": 1.1, "C6–H8": 1.1, "C6–H9": 1.1}, "bader_charge_e": -0.35, "bader_charges_e": {"Al1": 1.1, "Br2": -0.77, "C3": -0.66, "H4": -0.01, "H5": -0.0, "C6": 0.03, "H7": -0.01, "H8": -0.01, "H9": -0.03}, "work_function_eV": {"clean": 4.43, "with_it": 4.43}, "d_band_centre_of_the_bonded_atoms_when_clean_eV": 1.95, "largest_move_of_a_slab_atom_Å": 0.21, "wavenumbers_cm-1": "14 34 43 56 92 114 119 176 218 249 279 585 612 899 930 974 1154 1207 1361 1392 1442 1451 2921 2925 2963 2975 2991", "poses_and_their_eV_above_it_on_the_structures_mesh": [["Al to 2 Al and 1 Sc; Br to 1 Sc", 0.0], ["Al to 2 Al and 1 Sc; Br to 1 Sc", 0.02]], "structure_Å": "Al1 0.00 0.00 2.03; Br2 2.02 -1.19 2.78; C3 -1.11 0.40 3.62; H4 -1.84 1.18 3.34; H5 -0.45 0.84 4.39; C6 -1.82 -0.85 4.17; H7 -1.11 -1.63 4.45; H8 -2.42 -0.61 5.06; H9 -2.50 -1.28 3.42; Sc(s) 1.94 -1.11 0.02; Al(s) -0.99 -1.22 -0.12; Al(s) 0.57 1.48 -0.10"}, "run_times": ["a search for a fragment's poses with the learned potential PET-MAD (73 atoms): 374 s on 16 vCPUs (AMD EPYC).", "relaxations with a learned potential, and not DFT (73 atoms): 24 s on one shared H100.", "rev-vdW-DF2 relaxation of a slab, 6 runs (64 to 73 atoms): 17 to 370 s each on 16 vCPUs (AMD EPYC, Intel Xeon).", "rev-vdW-DF2 single point on a slab, with a search for lower electronic states, 3 runs (64 to 73 atoms): 14 to 258 s each on 16 vCPUs (AMD EPYC, Intel Xeon).", "r²SCAN+rVV10 single point on a slab, with a search for lower electronic states, 2 runs (64 to 73 atoms): 59 to 120 s each on 16 vCPUs (AMD EPYC, Intel Xeon).", "optB88-vdW single point on a slab, with a search for lower electronic states, 2 runs (64 to 73 atoms): 23 to 49 s each on 16 vCPUs (AMD EPYC, Intel Xeon).", "RPBE single point on a slab, with a search for lower electronic states, 2 runs (64 to 73 atoms): 12 to 31 s each on 16 vCPUs (AMD EPYC, Intel Xeon).", "rev-vdW-DF2 force constants of an adsorbate by finite differences in the DFT code, 2 runs (73 atoms): 735 to 889 s each on 16 vCPUs (Intel Xeon)."]}